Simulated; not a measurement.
{"formula": "Li2HgGeO4", "space_group": "I-42m", "property": "refractive index and optical absorption", "method": {"name": "r²SCAN by independent particles, moved to HSE06's gap, without excitons, local fields, phonons or spin–orbit coupling", "program": "dft", "known_error": "In our tests on 54 crystals with direct gaps over 1.2 eV, it missed the refractive index measured below the gap by 3% on average, while Abbe numbers were about a quarter too high, and absorption near the edge was often only half the measured."}, "notes": ["If p, d or f levels of Hg form a band edge, spin–orbit coupling mixes them, which can shrink the spread between polarisations.", "The onsets share the error of HSE06's gap. In our tests on 31 oxides and halides of Zn, Cd, Ga, In, Ge, Sn or Sb, HSE06's gap was nearly always narrower than the measured one, by 0.55 eV on average.", "The remaining notes are on the crystal's structure and ground state.", "The gap in r²SCAN is typically 20 to 30% too narrow, by our tests."], "caution": "Some of these results are doubtful; see the notes after them.", "values": {"refractive_index_at_long_wavelengths": 1.93, "electronic_permittivity": 3.74, "refractive_index_at_589_nm": 2.0, "refractive_index_at_589_nm_by_polarisation": {"across c": 2.02, "along c": 1.97}, "birefringence_at_long_wavelengths": 0.043, "birefringence_at_589_nm": 0.046, "abbe_number": null, "onset_of_direct_absorption_at_1_per_μm_eV": 3.12, "onset_above_band_gap_eV": 0.57, "onset_of_direct_absorption_at_10_per_μm_eV": 3.73, "direct_absorption_at_589_nm_per_μm": 0, "efficiency_of_an_ideal_solar_cell_0.5_μm_thick_by_direct_absorption_percent": 2.6}, "structure": {"cell": {"a": 4.802, "c": 8.149}, "sites": [["Li", "4d", 0, 0.5, 0.25], ["Hg", "2a", 0, 0, 0], ["Ge", "2b", 0, 0, 0.5], ["O", "8i", 0.2069, 0.2069, 0.3692]], "relaxed_in": "r²SCAN", "starting_structure": "a calculated one, made by putting other elements into a structure from the Materials Project or the Crystallography Open Database and relaxing it with the learned potential PET-OMat"}, "ground_state": {"method": "r²SCAN", "program": "dft", "energy_above_hull_meV_per_atom": 20, "magnetic_order": "none"}, "notes_on_the_results": {"notes": ["Every transition is moved up by 1.04 eV, which makes the least direct gap 3.07 eV, as in HSE06. The band gap in HSE06 is 2.54 eV, and without phonons nothing is absorbed between the two.", "The transition across r²SCAN's least direct gap, at Γ, is allowed: its Kane energy 2|p|²/m is 1.41 eV, as a mean over polarisations (0.00 across c and 4.2 along c).", "Some polarisation reaches 1 per μm at 3.08 eV, and at 3.25 eV all of them do, a spread of 0.17 eV. By axis, it is first reached at 3.25 eV across c and 3.08 eV along c.", "Up to 10 eV, the mean ε₂, smoothed by 0.1 eV, has peaks of 4.5 at 5.2 eV and 1.1 at 7.1 eV.", "The mean index rises by 0.0651 from 656 to 486 nm, for an Abbe number of 15.5, which doesn't count, since with phonons the crystal would absorb some of that light across its indirect gap.", "Sunlight (AM1.5G) offers 5.7 mA/cm² above the band gap of 2.54 eV, of which a film 500 nm thick on a mirror, with no reflection at its front, absorbs 1.3 by direct transitions. With only the radiative loss of a perfect absorber with that gap, a film's efficiency would be 2.6%. With so indirect a gap a real film also absorbs with a phonon's help, as silicon does, and could be far more efficient."]}, "run_times": {"this_property": ["HSE06 single point with band energies (8 atoms, 5×5×5 k-mesh, bands at 2 k-points): 15 s on 16 vCPUs (Intel Xeon).", "r²SCAN single point with independent-particle optics (8 atoms, 200 k-points, 100-point k-mesh for the optics, 55 bands, k·p interpolation between the k-points): 44 s on 4 vCPUs (Intel Xeon).", "r²SCAN single point with independent-particle optics (8 atoms, 200 k-points, 1 k-point for the optics, 12 empty bands): 16 s on 4 vCPUs (Intel Xeon).", "Together these used 8.0 vCPU-minutes."]}}